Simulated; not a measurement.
{"formula": "Sc3GaO6", "space_group": "R-3", "property": "point defect", "of": {"defect": "Mg on Sc's site"}, "method": {"name": "HSE06 supercell at one k-point, with the atoms held where r²SCAN left them after a search in PBEsol, and corrected for its size", "program": "VASP 6.6.1, with our DFT code for the band gap and the permittivities, and pydefect 0.10.1 for the correction", "known_error": "Only two deep acceptors' levels were checked, which were 0.06 and 0.13 eV deeper than measured; it binds localised holes less deeply than our study in r²SCAN, by up to 2 eV in the widest gaps."}, "notes": ["Charges from +3 to −1 were calculated, in a supercell of 80 atoms whose images lie 10.2 Å apart. There, at one mean-value k-point, away from Γ, VASP relaxed twelve defect structures with PBEsol, and then, with r²SCAN, the best at each charge that the defect held. A relaxation stops, often at its first step in the second functional, once it is predicted to gain under 4 meV more in the first or 8 meV in the second, and that gain is counted. One that runs out of steps may have up to 50 meV left. The size correction (after Kumagai and Oba) uses a static permittivity of 12.9 to 14.4 by axis.", "This Mg has no valence electron left to give once the defect's charge is −1, so at +1 the further holes are on the host's atoms, some of which may have formed a new bond. Only the nearest neighbours are listed, so longer bonds may be left out.", "The remaining notes are on the crystal's structure and ground state.", "The gap in r²SCAN is typically 20 to 30% too narrow, by our tests."], "caution": "Some of these results are doubtful; see the notes after them.", "structure": {"cell": {"a": 8.773, "c": 10.228}, "sites": [["Sc", "18f", 0.0421, 0.2673, 0.2057], ["Ga", "3a", 0, 0, 0], ["Ga", "3b", 0, 0, 0.5], ["O", "18f", 0.0253, 0.2077, 0.4006], ["O", "18f", 0.0272, 0.1867, 0.8791]], "relaxed_in": "r²SCAN", "starting_structure": "a calculated one from the Alexandria database"}, "values": {"host_band_gap_eV": 6.26, "stable_charges": [2, 1, -1], "transition_levels": [{"charges": "+2/+1", "above_valence_band_eV": 0.78, "below_conduction_band_eV": 5.49}, {"charges": "+1/-1", "above_valence_band_eV": 1.03, "below_conduction_band_eV": 5.23}]}, "ground_state": {"method": "r²SCAN", "program": "our DFT code", "energy_above_hull_meV_per_atom": 11, "magnetic_order": "none"}, "notes_on_the_results": {"notes": ["VASP then ran HSE06 on four of the defect's structures and on the perfect cell, with the atoms held. Those are the states that were stable in r²SCAN or might become so, and the hybrid hasn't tested any other charge. The valence-band top is the perfect cell's highest level, moved by r²SCAN's step from its k-point to the true top, and the gap of 6.3 eV is HSE06's by our DFT code.", "As the Fermi level rises through the gap, the defect's charge goes from +2 to +1, then −1. (+2/+1) lies 0.78 eV above the valence-band top and 5.49 eV below the conduction-band bottom. (+1/−1) lies 1.03 eV above the valence-band top and 5.23 eV below the conduction-band bottom. It takes more than one electron at once (negative U), and there the charge 0 lies 0.26 eV higher.", "Counting from the valence-band top, the study from r²SCAN's energies, in the same gap, has (+2/0) unsettled at 0.70 eV; (0/−1) at 1.07 eV. That study's energy at a charge of 0 isn't plain r²SCAN's, whose self-interaction tends to spread a carrier. The trapped hole's energy is taken from its orbital, as calculated in the same structure without that carrier.", "At a charge of −1, it has 6 O at 2.06 to 2.22 Å, where Sc had 6 O at 2.05 to 2.18 Å. At a charge of +1, it has 6 O at 2.01 to 2.16 Å, where Sc had 6 O at 2.05 to 2.18 Å, and lies 0.3 Å off the site. At a charge of +2, with one unpaired electron and 88% of the atoms' spin on two O, it has 5 O at 1.96 to 2.04 Å, where Sc had 6 O at 2.05 to 2.18 Å (of which 1 O is now 2.64 Å away), and lies 0.6 Å off the site, and one O atom has moved 1.2 Å off its site.", "At a charge of +2, HSE06 leaves a force of 1.4 eV/Å, net of any in the perfect cell, on an atom, so that state might gain up to some tenths of an eV by relaxing. With self-interaction taken out, the study in r²SCAN traps a hole 1.07 eV from the valence-band top, at a charge of 0. Methods can differ by half an eV or more on such a carrier, even on one structure.", "HSE06 often makes so wide a gap too narrow, by a few tenths of an eV or, in the widest, by over 2 eV, so levels may lie further from one edge or both than is given, and one just inside the true gap may be missed.", "The remaining notes are on the crystal's structure and ground state.", "Learned potentials relaxed some other structures of this formula and put them higher, and DFT didn't calculate them, so one may still be lower."]}, "run_times": {"this_property": ["Our DFT code, r²SCAN single point (20 atoms, 54 k-points): 9 s on 4 vCPUs (Intel Xeon Platinum 8259CL).", "Our DFT code, HSE06 single point with band energies (20 atoms, 3×3×3 k-mesh, bands at 4 k-points): 95 s on 16 vCPUs (Intel Xeon).", "Our DFT code, r²SCAN single point with band energies (20 atoms, 81 k-points, bands at 4 k-points): 8 s on 4 vCPUs (Intel Xeon 6975P-C).", "Our DFT code, r²SCAN DFPT Γ-point phonons, permittivity and Born charges with their ground state (20 atoms, 54 k-points, further k-points of its own for the field's response): 75 s on 4 vCPUs (AMD EPYC 9R45).", "pydefect, finite-size charge corrections, 24 runs: 2 to 4 s each on 4 vCPUs, summing to 57 s.", "Its runs, timed or not, include those on the perfect crystal, and the semilocal search for the defect's structures."]}}